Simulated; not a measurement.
{"formula": "Cs2MgGe3Se8", "space_group": "P2_12_12_1", "property": "relaxed structure and ground state", "method": {"name": "vdW-DF-cx", "program": "VASP 6.6.1", "in_general": "The crystal is relaxed with density functional theory in VASP, a plane-wave PAW code, using vdW-DF-cx, a nonlocal van der Waals functional, with spin. DFT starts from a learned potential's guess (PET-MAD or PET-OMat) where that lies near the starting structure, and from the starting structure too where the guess goes far. A few collinear magnetic orders are tried wherever a moment survives, and the relaxation keeps the starting symmetry unless such an order lowers it. All this is at 0 K, for perfectly ordered crystals, without zero-point energy, spin–orbit coupling or a Hubbard U. VASP gives the energies, forces and stresses, and our own optimiser moves the atoms and the cell, with the stress corrected for the finite cutoff."}, "values": {"volume_Å3_per_atom": 30.39, "density_g_per_cm3": 4.45, "formation_energy_eV_per_atom": -0.717, "band_gap_eV": 1.37, "least_direct_gap_eV": 1.37, "magnetic_order": "none"}, "structure": {"cell": {"a": 7.646, "b": 12.486, "c": 17.828}, "sites": [["Cs", "4a", 0.2267, 0.1871, 0.3467], ["Cs", "4a", 0.2415, 0.1194, 0.948], ["Mg", "4a", 0.0153, 0.0023, 0.6526], ["Ge", "4a", 0.0116, 0.5264, 0.3462], ["Ge", "4a", 0.2371, 0.5525, 0.6769], ["Ge", "4a", 0.2416, 0.5642, 0.017], ["Se", "4a", -0.0069, 0.3977, 0.4492], ["Se", "4a", 0.0127, 0.9104, 0.2639], ["Se", "4a", 0.0099, 0.1277, 0.7681], ["Se", "4a", 0.0183, 0.1268, 0.5358], ["Se", "4a", 0.2189, 0.3652, 0.6419], ["Se", "4a", 0.2351, 0.1376, 0.1501], ["Se", "4a", 0.2334, 0.3767, 0.0507], ["Se", "4a", 0.2386, 0.3673, 0.8414]], "relaxed_in": "vdW-DF-cx", "starting_structure": "a measured one from the Crystallography Open Database", "before_relaxation": {"space_group": "P2_12_12_1", "cell": {"a": 7.663, "b": 12.724, "c": 17.772}, "sites": [["Cs", "4a", 0.2306, 0.1874, 0.3483], ["Cs", "4a", 0.2442, 0.1261, 0.9462], ["Mg", "4a", 0.0193, 0.001, 0.6524], ["Ge", "4a", 0.0168, 0.5255, 0.3467], ["Ge", "4a", 0.235, 0.5501, 0.6776], ["Ge", "4a", 0.2399, 0.56, 0.017], ["Se", "4a", 0, 0.4027, 0.4497], ["Se", "4a", 0.0038, 0.9127, 0.2622], ["Se", "4a", 0.0089, 0.1212, 0.7677], ["Se", "4a", 0.0154, 0.1207, 0.5353], ["Se", "4a", 0.221, 0.3694, 0.6402], ["Se", "4a", 0.2285, 0.1313, 0.1501], ["Se", "4a", 0.2341, 0.3796, 0.053], ["Se", "4a", 0.2365, 0.3719, 0.8435]]}}, "measured": ["Measured at an unlisted temperature: a = 7.663 Å, b = 12.724 Å and c = 17.772 Å (Morris et al., Chemistry of Materials, 2013; COD 4001805). The relaxed volume is 1.8% smaller. In the measured cell, the relaxed fractional coordinates put every atom within 0.10 Å of its measured place."], "notes_on_the_results": {"notes": ["Relaxed Cs₂MgGe₃Se₈: space group P2_12_12_1, 56 atoms in the primitive cell, 30.39 Å³ per atom, 4.45 g/cm³", "Neighbours: Cs1 has 10 Se at 3.56 to 4.30 Å and 1 Cs at 4.24 Å [1 more Se at 4.63 Å]. Cs2 has 9 Se at 3.61 to 3.91 Å. Mg has 4 Se (1 at 2.57, 2 at 2.59 and 1 at 2.60 Å) [MgSe₄ tetrahedron, angles 97 to 116°]. Ge1, Ge2 and Ge3 have 4 Se at 2.33 to 2.45 Å [GeSe₄ tetrahedron, angles 97 to 117°]. Se1 has 2 Ge at 2.41 and 2.44 Å (101° apart) and 3 Cs (1 at 3.67, 1 at 3.77 and 1 at 4.30 Å). Se2 and Se7 have 2 Ge at 2.40 to 2.45 Å (83 to 100° apart) and 3 Cs at 3.70 to 4.10 Å. Se3 and Se6 have 1 Ge at 2.33 to 2.34 Å, 1 Mg at 2.59 Å and 2 Cs at 3.56 to 3.77 Å. Se4 has 1 Ge at 2.33 Å, 1 Mg at 2.60 Å and 3 Cs (1 at 3.80, 1 at 3.84 and 1 at 3.91 Å). Se5 has 2 Ge at 2.41 and 2.42 Å (83° apart) and 2 Cs at 3.83 and 3.94 Å. Se8 has 1 Ge at 2.33 Å, 1 Mg at 2.57 Å and 1 Cs at 3.63 Å. The shortest Ge–Ge distance is 3.21 Å and Mg–Ge 3.65 Å.", "Formation energy: −0.717 eV per atom, from bcc Cs (space group Im-3m), hcp Mg (space group P6_3/mmc), Ge (space group Fd-3m) and trigonal Se (space group P3_121).", "Magnetism: no moments survive from a start with parallel spins.", "Band gap (vdW-DF-cx): 1.37 eV, direct, at Γ."]}, "run_times": {"this_calculation": ["The learned potential PET-MAD, first guess at the structure, which DFT may not use (56 atoms): 18 s on 4 vCPUs (AMD EPYC).", "VASP, vdW-DF-cx single point, 2 runs (56 atoms): 12 min (4 k-points, spin-polarised, light settings) and 30 min (12 k-points) on 32 vCPUs (AMD EPYC).", "The learned potential PET-OMat, finite-difference Hessian to precondition DFT's relaxation (56 atoms): 22 s on 4 vCPUs (Intel Xeon).", "VASP, vdW-DF-cx relaxation (56 atoms, 4 k-points, 10 steps): 60 min on 32 vCPUs (Intel Xeon).", "VASP, vdW-DF-cx single point with band energies (56 atoms, 8 k-points, bands at 39 k-points): 73 min on 32 vCPUs (AMD EPYC).", "Together these used 93 vCPU-hours."]}}